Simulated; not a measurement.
{"formula": "Li3Pr2(BO3)3", "space_group": "P2_1/c", "property": "band gap", "method": {"name": "HSE06, without phonons or spin–orbit coupling", "program": "our DFT code"}, "notes": ["HSE06's band edges were sought on its k-mesh, at points where the ground state's bands lie at or near their edges, and where its own levels pointed to a narrower gap. So a place that symmetry doesn't fix is usually taken from those bands, and is only rough.", "Real 4f levels can lie within the gap, and absorb light below it.", "Coordinates of k are in the reciprocal axes of the conventional cell.", "The remaining notes are on the crystal's structure and ground state.", "Pr is calculated as trivalent, with its 4f electrons held in the core, so their moment and levels are left out. Its PAW file is pslibrary's, regenerated with an added f projector that was set by agreement with VASP.", "Pr's filled 4f level can really lie above the anions' bands, and narrow the gap greatly. Pr₂O₃'s measured optical gap is 3.9 eV (quoted by Boust et al., arXiv:2110.00400), while in our test HSE06 gave 5.3 with Pr's 4f shell frozen."], "structure": {"cell": {"a": 5.818, "b": 14.176, "c": 9.401, "beta": 113.14}, "sites": [["Li", "4e", 0.081, 0.2149, 0.2901], ["Li", "4e", 0.0769, 0.6661, 0.0044], ["Li", "4e", 0.446, 0.1107, 0.2919], ["Pr", "4e", 0.1535, 0.0025, 0.8403], ["Pr", "4e", 0.4418, 0.6643, 0.8083], ["B", "4e", 0.116, 0.164, 0.0288], ["B", "4e", 0.2362, 0.0141, 0.4864], ["B", "4e", 0.3861, 0.6771, 0.4833], ["O", "4e", -0.0074, 0.6697, 0.6301], ["O", "4e", 0.1737, 0.5658, 0.8956], ["O", "4e", 0.1666, 0.0752, 0.0936], ["O", "4e", 0.177, 0.2426, 0.1214], ["O", "4e", 0.1888, 0.1017, 0.4184], ["O", "4e", 0.2874, 0.6698, 0.324], ["O", "4e", 0.3471, 0.0061, 0.645], ["O", "4e", 0.4078, 0.7377, 0.0561], ["O", "4e", 0.4546, 0.595, 0.5689]], "relaxed_in": "r²SCAN", "starting_structure": "a measured one from the Crystallography Open Database"}, "values": {"band_gap_eV": 6.41, "gap_type": "indirect, but nearly direct", "valence_top_at": "near k = (0.37, 0, −0.25)", "conduction_bottom_at": "near k = (0.35, 0, −0.5)", "least_direct_gap_eV": 6.43, "least_direct_gap_at": "near k = (0.39, 0, −0.54)"}, "ground_state": {"method": "r²SCAN", "program": "our DFT code", "energy_above_hull_meV_per_atom": 1, "band_gap_eV": 5.25, "magnetic_order_without_4f_moments": "none"}, "notes_on_the_results": {"notes": ["At their nearest, the two edges' k-points lie 0.20 Å⁻¹ apart."], "on_the_method": {"known_error": "In our tests on 19 crystals other than halides to which it gave over 6 eV, HSE06 missed the measured gap, mostly an edge of absorption, by 0.65 eV on average, and was usually too narrow."}}, "run_times": {"this_property": ["Our DFT code, HSE06 single point with band energies (68 atoms, 8 k-points, bands at 9 k-points): 7.3 min on 32 vCPUs (AMD EPYC)."]}}